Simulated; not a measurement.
{"formula": "MgRh2Ge", "space_group": "Fm-3m", "property": "plasma frequency and Fermi velocity", "method": {"name": "r²SCAN", "program": "The DFT code and BoltzTraP2 26.3.1", "known_error": "In our tests on 28 metals, its plasma frequencies missed the measured ones by 13% in the median and were mostly too high, most of all in the magnets Fe and FeSn, at 1.7 and 2.6 times the measured."}, "notes": ["BoltzTraP2 interpolated the bands from 120 irreducible k-points. The sums over the Fermi surface are at 300 K, without spin–orbit coupling. The plasma frequency is Drude's, unscreened. All electrons are taken to have one mean free path λ, which isn't calculated. Correlations that make electrons heavier are left out."], "structure": {"cell": {"a": 6.052}, "sites": [["Mg", "4a", 0, 0, 0], ["Rh", "8c", 0.25, 0.25, 0.25], ["Ge", "4b", 0.5, 0.5, 0.5]], "relaxed_in": "r²SCAN", "starting_structure": "a calculated one from the Materials Project"}, "values": {"plasma_frequency_eV": 4.42, "rms_fermi_velocity_1e5_m_per_s": 6.36, "resistivity_times_mean_free_path_1e-16_ohm_m2": 18.2}, "ground_state": {"method": "r²SCAN", "program": "dft", "energy_above_hull_meV_per_atom": 0, "magnetic_order": "none"}, "notes_on_the_results": {"notes": ["On their own k-mesh, these sums have 0.26 states per eV and atom at the Fermi level."]}, "run_times": {"this_property": ["r²SCAN single point with band energies, 3 runs (4 atoms, 9×9×9 k-mesh): from 5 s (bands at 56 k-points) to 13 s (bands at 320 k-points) on 4 vCPUs (AMD EPYC), summing to 24 s.", "BoltzTraP2, band interpolation and Boltzmann transport, 2 runs (4 atoms, 5 bands): 10 s (120 irreducible k-points) and 17 s (56 irreducible k-points) on 4 vCPUs (Intel Xeon).", "Together these used 3.4 vCPU-minutes."]}}